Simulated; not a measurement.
{"formula": "ErAgSn", "space_group": "P-62m", "property": "band gap", "method": {"name": "HSE06, without phonons or spin–orbit coupling", "program": "our DFT code", "known_error": "In our tests HSE06 closed several narrow gaps, of up to 0.3 eV, and an optical one of 0.75 eV. A zero can also be false where the real crystal has a lower symmetry."}, "notes": ["The remaining notes are on the crystal's structure and ground state.", "A real form can lie above another if it is made at high pressure or temperature. DFT can also misrank two forms, as r²SCAN puts rutile above anatase, and hcp Co above bcc.", "Er is calculated as trivalent, with its 4f electrons held in the core, so their moment and levels are left out. Its PAW file is pslibrary's, regenerated with an added f projector that was set by agreement with VASP.", "The ground state's values with spin–orbit coupling are our DFT code's without it, plus the changes that VASP finds in r²SCAN, since our DFT code can't add it with our PAW files that hold 4f electrons in the core."], "caution": "Some of these results are doubtful; see the notes after them.", "structure": {"cell": {"a": 7.331, "c": 4.442}, "sites": [["Er", "3f", 0.4287, 0, 0], ["Ag", "3g", 0.753, 0, 0.5], ["Sn", "1a", 0, 0, 0], ["Sn", "2d", "1/3", "2/3", 0.5]], "relaxed_in": "r²SCAN", "starting_structure": "a calculated one from the Materials Project"}, "values": {"band_gap_eV": 0.0}, "ground_state": {"method": "r²SCAN", "program": "our DFT code", "energy_above_hull_meV_per_atom": 21, "band_gap_eV": 0.0, "band_gap_with_spin_orbit_eV": 0.0, "magnetic_order_without_4f_moments": "none"}, "notes_on_the_results": {"notes": ["The valence and conduction bands overlap, by at least 0.63 eV.", "With spin–orbit coupling a gap may open where bands touch or cross.", "The remaining notes are on the crystal's structure and ground state.", "The crystal lies 21 meV per atom above another structure of this formula, one from the Materials Project in space group P6_3mc."]}, "run_times": {"this_property": ["Our DFT code, HSE06 single point with band energies (9 atoms, 96 k-points, bands at 4 k-points): 4.2 min on 16 vCPUs (Intel Xeon)."]}}